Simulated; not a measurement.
{"formula": "YSF", "space_group": "P4/nmm", "property": "point defect", "of": {"defect": "S on F's site"}, "method": {"name": "DD-RSH-CAM supercell at one k-point, with the atoms held where r²SCAN left them after a search in PBEsol, and corrected for its size", "program": "VASP 6.6.1, with our DFT code for the band gap and the permittivities, our DFT code for the step to the valence-band top, and pydefect 0.10.1 for the correction", "known_error": "This sort of defect wasn't checked systematically, but donors' levels deeper than 0.1 eV were 0.4 eV from measured ones on average, and anion vacancies' 0.2 eV. Any check of this hybrid's levels against measurement, here or in the notes, used r²SCAN's step from the supercell's highest filled level to the valence-band top. None was repeated with the hybrid's own step, which is used here. That step is calculated in our DFT code, and is taken to be the same in VASP."}, "notes": ["Charges from +1 to −1 were calculated, in a supercell of 48 atoms whose images lie 10.2 Å apart. There, at one mean-value k-point, away from Γ, VASP relaxed nine defect structures with PBEsol, and then, with r²SCAN, the best at each charge that the defect held. A relaxation stops, often at its first step in the second functional, once it is predicted to gain under 4 meV more in the first or 8 meV in the second, and that gain is counted. One that runs out of steps may have up to 50 meV left. The size correction (after Kumagai and Oba) uses a static permittivity of 14.4 to 16.1 by axis.", "Only the nearest neighbours are listed, so longer bonds may be left out.", "In our tests on seven alkali halides, DD-RSH-CAM's gap was within 0.45 eV of the measured one in five, and 0.8 and 1.3 eV too wide in the two fluorides. So this gap may be too wide, and levels may lie nearer one edge or both than is given.", "The remaining notes are on the crystal's structure and ground state.", "The gap in r²SCAN is typically 20 to 30% too narrow, by our tests."], "caution": "The crystal's structure or ground state is in some doubt; see the notes after the results.", "values": {"host_band_gap_eV": 2.77, "stable_charges": [1, -1], "transition_levels": [{"charges": "+1/-1", "above_valence_band_eV": 1.3, "below_conduction_band_eV": 1.47}]}, "structure": {"origin_choice": 2, "cell": {"a": 3.777, "c": 6.822}, "sites": [["Y", "2c", 0.25, 0.25, 0.227], ["S", "2c", 0.25, 0.25, 0.6457], ["F", "2a", 0.75, 0.25, 0]], "relaxed_in": "r²SCAN", "starting_structure": "a calculated one from the Materials Project"}, "ground_state": {"method": "r²SCAN", "program": "our DFT code", "energy_above_hull_meV_per_atom": 0, "magnetic_order": "none"}, "notes_on_the_results": {"notes": ["VASP then ran DD-RSH-CAM on four of the defect's structures and on the perfect cell, with the atoms held. Those are the states that were stable in r²SCAN or might become so, and the hybrid hasn't tested any other charge. The valence-band top is the perfect cell's highest level, moved by DD-RSH-CAM's own step from its k-point to the true top, and the gap of 2.8 eV is DD-RSH-CAM's by our DFT code. The step from the perfect cell's highest filled level to the valence-band top is 0.24 eV, by two DD-RSH-CAM runs in our DFT code on r²SCAN's structures: the perfect supercell at its one k-point, and the crystal's own cell on a k-mesh. Having only one k-point shifts that level, usually downwards through the exact exchange, and counting the step from it cancels that error. DD-RSH-CAM's share of exact exchange falls from 100% at short range to 19% at long range, which is the inverse of the crystal's electronic permittivity, and is half way between at 0.3 Å.", "As the Fermi level rises through the gap, the defect's charge goes from +1 to −1. (+1/−1) lies 1.30 eV above the valence-band top and 1.47 eV below the conduction-band bottom. It takes more than one electron at once (negative U), and there the charge 0 lies 0.35 eV higher.", "Counting from the valence-band top, the study from r²SCAN's energies, in HSE06's gap of 2.3 eV, has (+1/−1) at 0.97 eV. That puts (+1/−1) 1.31 eV below HSE06's conduction-band bottom.", "At a charge of −1, it has 4 Y at 2.57 Å, 4 F at 2.84 Å and 1 S at 3.14 Å, where F had 4 Y at 2.44 Å, 4 F at 2.67 Å and 1 S at 3.07 Å. At a charge of +1, it has 1 S at 2.11 Å, 3 Y at 2.62 Å and 2 F at 2.66 Å, where F had 4 Y at 2.44 Å and 4 F at 2.67 Å (of which 1 Y is now 3.20 Å away and 2 F are now 3.08 Å away), and lies 0.6 Å off the site.", "The remaining notes are on the crystal's structure and ground state.", "Only estimates put some other structures of this formula higher, so one may still be lower. They rest partly on a stored DFT result in our DFT code's r²SCAN, and partly on a structure that a learned potential relaxed, and DFT didn't."]}, "run_times": {"this_property": ["Our DFT code, r²SCAN DFPT permittivity and Born charges with their ground state (6 atoms, 150 k-points, further k-points of its own for the field's response): 16 s on 4 vCPUs (AMD EPYC).", "Our DFT code, RPA@r²SCAN dielectric matrix at one q-point with its ground state (6 atoms, 4 k-points, 873 empty bands, 150 eV screening cutoff): 11 s on 4 vCPUs (AMD EPYC).", "Our DFT code, DD-RSH-CAM single point (6 atoms, 108 k-points): 12 s on 16 vCPUs (AMD EPYC).", "Our DFT code, r²SCAN single point (6 atoms, 100 k-points): 4 s on 4 vCPUs (AMD EPYC).", "Our DFT code, HSE06 single point (6 atoms, 108 k-points): 10 s on 16 vCPUs (AMD EPYC).", "Our DFT code, r²SCAN single point with band energies (6 atoms, 216 k-points, bands at 4 k-points): 6 s on 4 vCPUs (AMD EPYC).", "Our DFT code, r²SCAN DFPT Γ-point phonons, permittivity and Born charges with their ground state (6 atoms, 150 k-points, further k-points of its own for the field's response): 30 s on 4 vCPUs (AMD EPYC).", "pydefect, finite-size charge corrections, 16 runs: 2 to 4 s each on 4 vCPUs (AMD EPYC), summing to 40 s.", "Our DFT code, DD-RSH-CAM single point of the perfect supercell for the step to the valence-band top (48 atoms, 1 k-point): 62 s on 16 vCPUs (Intel Xeon).", "Our DFT code, DD-RSH-CAM single point with band edges for the step to the valence-band top (6 atoms, 196 k-points): 57 s on 16 vCPUs (Intel Xeon).", "Its runs, timed or not, include those on the perfect crystal, and the semilocal search for the defect's structures."]}}